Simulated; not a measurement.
{"material": "Fm-3m Au(110) on P6₃/mmc PdTe(10-10)", "family": "joints between two conductors", "design": {"substrate": "PdTe", "film": "Au", "fit": 1}, "method": "One abrupt interface between two stoichiometric slabs in vacuum, at 0 K, with the film strained to the substrate. Indices are on the axes of each space group's standard setting. Each crystal was relaxed beforehand in r²SCAN+rVV10 in VASP. The learned potential PET-MAD ranked its faces and endings, and with D3 chose the arrangement, and but for magnetic metals and some other magnets set the film's thinning and inner displacements and each slab's far face, which DFT holds as they are. r²SCAN+rVV10 in our DFT code (PAW, 480 eV, dipole correction) relaxed up to 6 Å on each side of the interface, and the same atoms of each slab alone, for up to three pairs of endings. The values are those of the pair with the highest work of separation less the cost of its two cuts, which is the potential's less what the bare slabs gain in DFT.", "check_against_measurements": {"summary": "The works were compared with published values for 30 pairs. The 6 pairs of solid elements, whose values rest on estimated surface energies, were 0.27 J/m² off (root mean square), but the 24 of a metal on a carbide, nitride or boride, mostly measured as liquid drops and then raised by 28% (the median by which the solid metals' calculated surface energies exceed their liquids' measured surface tensions), were 1.3 J/m² too high on average, and their differences hardly beat predicting none (1.15 against 1.26 J/m²). The work functions of 41 faces, nearly all of elements, were 0.31 eV off, and 0.11 eV too low on average. Works between other compounds, and the distance, are unchecked. About a fifth of the library was added after this comparison: most of its magnets, ordered alloys and semimetals, every crystal of over 24 atoms, and those with Pr, Nd or a noble gas.", "properties": {"work of separation": {"bar": "missed, with an error in a change of 1.18 J/m², against a bar of 0.45 and 1.44 for predicting no change", "least_change_taken_as_resolved": "1.45 J/m²"}, "contact potential": {"bar": "missed, with an error in a change of 0.41 eV, against a bar of 0.30 and 0.82 for predicting no change", "least_change_taken_as_resolved": "0.45 eV"}}}, "warnings": ["Nothing tests how far the two crystals would react in time, or whether this interface could be grown. Other faces, endings or oxygen contents can give very different values."], "substrate": {"formula": "PdTe", "space_group": "P6_3/mmc", "lattice_lengths_A": [4.17, 4.17, 5.708], "face": "(10-10)", "cells_in_the_ending": 1, "outer_planes_before_relaxing": "Te, Pd₂ at 1.2 Å, Te at 2.4 Å", "on_the_relaxed_bare_face": "each element's outermost atom lies at a depth of 0.0 Å for Te and 1.2 Å for Pd", "bare_work_function_eV": 4.96}, "film": {"formula": "Au", "space_group": "Fm-3m", "lattice_lengths_A": [4.112, 4.112, 4.112], "face": "(110)", "cells_in_the_ending": 1, "outer_planes_before_relaxing": "Au, Au at 1.5 Å, Au at 2.9 Å", "note": "The lattice lengths are the unstrained crystal's, and the bare levels the strained film's.", "bare_work_function_eV": 5.07}, "fit": "2 cells of Au(110) on 1 of PdTe(10-10), with [001] along [1-210], in 23.8 Å² and 32 atoms; the film is strained by +1.4% and −1.8% in the plane and +0.3% along its normal", "values": {"work_of_separation_J_per_m2": 1.53, "shortest_distance_across_A": 2.83, "contact_potential_eV": 0.11}, "standard_errors": {}, "definitions": {"work_of_separation_J_per_m2": "The energy to part the interface into two relaxed slabs, with the film still strained.", "shortest_distance_across_A": "The shortest distance between an atom of the substrate and one of the film.", "contact_potential_eV": "The film's work function less the substrate's, on the bare faces that join."}, "search": ["the learned potential PET-MAD, with D3's dispersion, relaxed 32 placings, and has a work of separation of 1.49 J/m² for this one", "PdTe ends, before relaxing and in one cell of its face, in Te, Pd₂ at 1.2 Å, Te at 2.4 Å"], "other_endings": [], "bonding": "shortest distance across 2.83 Å (Au–Pd, the film's atom first); contacts within 1.17 times their covalent radii and 0.7 Å of both atoms' shortest: Au–Pd 8.4 per nm² at 2.83 Å, Au–Te 21.0 per nm² at 2.98–3.06 Å", "structure": {"cell_A": [[4.17, 0.0, 0.0], [0.0, 5.708, 0.0], [0.0, 0.0, 38.4]], "symbols": "Te Pd Pd Te Te Pd Pd Te Te Pd Pd Te Te Pd Pd Te Au Au Au Au Au Au Au Au Au Au Au Au Au Au Au Au", "substrate_atoms": 16, "positions_from_the_learned_potential_A": [[0.01, 1.41, 6.82], [2.09, 0.01, 8.02], [2.09, 2.82, 8.01], [0.01, 4.27, 9.03], [2.09, 1.42, 10.41], [0.0, 5.69, 11.54], [4.17, 2.86, 11.54], [2.08, 4.28, 12.74], [0.0, 1.43, 13.94], [2.09, 0.0, 15.14], [2.08, 2.84, 15.16], [4.16, 4.27, 16.31], [2.08, 1.41, 17.57], [4.16, 5.7, 18.68], [4.16, 2.83, 18.68], [2.07, 4.26, 19.87], [2.12, 1.37, 31.58], [0.03, 5.66, 30.33], [2.11, 1.38, 28.74], [0.03, 5.66, 27.32], [2.12, 1.38, 25.85], [0.03, 5.68, 24.39], [2.12, 1.39, 22.89], [0.03, 0.04, 21.5], [2.12, 4.23, 31.58], [0.03, 2.8, 30.33], [2.11, 4.23, 28.74], [0.03, 2.8, 27.32], [2.12, 4.24, 25.84], [0.03, 2.81, 24.38], [2.12, 4.25, 22.95], [0.02, 2.76, 21.5]], "relaxed_positions_A": [[0.01, 1.41, 6.82], [2.09, 0.01, 8.02], [2.09, 2.82, 8.01], [0.01, 4.27, 9.03], [2.09, 1.42, 10.41], [0.0, 5.69, 11.54], [4.17, 2.86, 11.54], [2.08, 4.28, 12.74], [0.0, 1.43, 13.94], [2.08, -0.0, 15.15], [2.08, 2.85, 15.16], [4.17, 4.27, 16.32], [2.08, 1.41, 17.57], [4.16, 5.71, 18.66], [4.16, 2.82, 18.65], [2.07, 4.26, 19.89], [2.12, 1.38, 31.55], [0.03, 5.66, 30.29], [2.12, 1.38, 28.7], [0.03, 5.66, 27.29], [2.12, 1.38, 25.82], [0.04, 5.68, 24.39], [2.12, 1.4, 22.88], [0.03, 0.04, 21.49], [2.12, 4.23, 31.55], [0.03, 2.81, 30.29], [2.12, 4.24, 28.7], [0.03, 2.81, 27.29], [2.12, 4.24, 25.83], [0.04, 2.81, 24.39], [2.12, 4.25, 22.95], [0.03, 2.76, 21.48]], "largest_force_eV_per_A": 0.019}, "run_times": ["structure search with the learned potential PET-MAD and D3 (32 atoms): 66 s on 16 vCPUs (AMD EPYC).", "r²SCAN+rVV10 relaxation of a slab in our DFT code, 3 runs (16 to 32 atoms): 27 to 63 s each on 16 vCPUs (AMD EPYC).", "r²SCAN+rVV10 single point of a slab in our DFT code, 3 runs (16 to 32 atoms): 22 to 70 s each on 16 vCPUs (AMD EPYC)."]}